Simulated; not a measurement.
{"formula": "PtGe", "space_group": "P6_3/mmc", "property": "relaxed structure and formation energy", "method": {"name": "r²SCAN", "program": "our DFT code", "known_error": "On alloys and other crystals with few anions or none in our tests, it missed measured formation enthalpies by 0.05 eV per atom and volumes by 1.5% on average. Its competing phases and elements may have used one too. Put on one zero, their energies agreed within 0.13 meV per atom in nine of ten, but about one magnetic run in fifty ended in another state."}, "notes": ["A learned potential took the relaxation's first steps, and DFT finished it. No distortion of lower symmetry was looked for, except any that an order of spins or orbitals brings, so the crystal may be unstable against one.", "The values with spin–orbit coupling rest on a further run, with no atom moved. All the others leave it out. In our tests on six compounds, our DFT code and VASP differed by 0.01 eV per atom on average in the coupling's effect on the formation energy.", "The hull is built from a list of measured and predicted phases of these elements, in the same method. Most of those were relaxed by a learned potential and then loosely by DFT, which in a few left the potential's cell as it was.", "In our tests the cohesive energies of 22 transition metals missed by 0.4 eV per atom on average, and a compound carries its elements' errors in proportion.", "The states at the Fermi level are averaged over about 0.1 eV.", "The formation energy is relative to fcc Pt and diamond Ge."], "values": {"formation_energy_eV_per_atom": -0.438, "energy_above_hull_meV_per_atom": 33, "cohesive_energy_eV_per_atom": 5.22, "band_gap_eV": 0.0, "states_at_fermi_level_per_eV_per_atom": 0.41, "unenhanced_sommerfeld_coefficient_mJ_per_K2_per_mol_of_atoms": 0.96, "density_g_per_cm3": 12.98, "volume_Å3_per_atom": 17.13, "magnetic_order": "none", "formation_energy_with_spin_orbit_eV_per_atom": -0.409, "band_gap_with_spin_orbit_eV": 0.0, "states_at_fermi_level_with_spin_orbit_per_eV_per_atom": 0.41, "dimensions_of_bonding": 3, "is_polar": false, "nearest_neighbours_Å": {"Pt–Ge": 2.59}, "neighbours": {"Pt": "6 Ge at 2.59 Å and 2 Pt at 2.69 Å", "Ge": "6 Pt at 2.59 Å [distorted trigonal prism]"}, "shortest_distances_of_other_pairs_Å": {"Ge–Ge": 3.48}, "lowest_mixture_of_other_formulas": [{"formula": "Pt6Ge5", "space_group": "P2_1/m", "share_of_atoms": 0.688, "formation_energy_eV_per_atom": -0.453, "structure_is_by_analogy": true}, {"formula": "Pt2Ge3", "space_group": "Pnma", "share_of_atoms": 0.312, "formation_energy_eV_per_atom": -0.408, "structure_is_from": "the Materials Project"}], "energy_above_that_mixture_meV_per_atom": 2}, "measured": ["Measured on PtGe (Pnma): Sommerfeld coefficient 0.695 mJ/(K² mol of atoms) (below 6 K, from the heat capacity, on a polycrystal).", "Measured on GePt (B31, Pnma): band gap 0 eV (a metal, no gap).", "Measured on PtGe (Pnma): band gap 0 eV (a metal, no gap).", "Measured on PtGe (Pnma): formation enthalpy -90.79 kJ/mol, or -0.4705 eV/atom (direct synthesis calorimetry).", "Measured on PtGe (Pnma): formation enthalpy -90.79 kJ/mol (direct synthesis calorimetry).", "Measured on PtGe (Pnma): formation enthalpy -0.4705 eV/atom (direct synthesis calorimetry).", "Measured on GePt (Pnma): volume 16.08 Å³/atom (diffraction).", "Measured on GePt (Pnma): volume 16.14 Å³/atom (diffraction)."], "structure": {"cell": {"a": 3.835, "c": 5.379}, "sites": [["Pt", "2a", 0, 0, 0], ["Ge", "2c", "1/3", "2/3", 0.25]], "relaxed_in": "r²SCAN", "before_relaxation": {"source": "a calculated one from the Alexandria database", "space_group": "P6_3/mmc", "cell": {"a": 3.865, "c": 5.437}, "sites": [["Pt", "2a", 0, 0, 0], ["Ge", "2c", "1/3", "2/3", 0.25]]}}, "notes_on_the_results": {"notes": ["The crystal lies 33 meV per atom above another structure of this formula, a measured one (COD 2107071) in space group Pnma. That structure has a formation energy of −0.471 eV per atom and 16.4 Å³ per atom, and is listed with 8 atoms in its primitive cell. On its own mesh of k-points, that structure's gap is zero in r²SCAN.", "The relaxed crystal is itself among the listed phases, one built by analogy with a form of PtSn.", "No lower state came from starting with parallel spins."]}, "run_times": {"relaxation_and_ground_state": ["The learned potential PET-MAD, first guess at the structure, which DFT may not use (4 atoms): 9 s on 4 vCPUs (Intel Xeon).", "Our DFT code, r²SCAN single point, 4 runs (4 atoms): from 5 s (567 k-points, light settings) to 12 s (180 k-points, spin-polarised) on 4 vCPUs (AMD EPYC), summing to 33 s.", "Our DFT code, r²SCAN relaxation (4 atoms, 700 k-points, 5 steps): 10 s on 4 vCPUs (AMD EPYC).", "Our DFT code, r²SCAN relaxation (4 atoms, 3,757 k-points, 5 steps): 10 s on 16 vCPUs (AMD EPYC).", "Our DFT code, r²SCAN single point with band energies (4 atoms, 800 k-points, bands at 251 k-points): 12 s on 4 vCPUs (AMD EPYC).", "Our DFT code, r²SCAN single point with density of states (4 atoms, 2,475 k-points): 15 s on 4 vCPUs (AMD EPYC).", "Our DFT code, r²SCAN+SOC single point with density of states (4 atoms, 2,475 k-points): 12 s on 16 vCPUs (AMD EPYC).", "Together these used 11 vCPU-minutes."]}}